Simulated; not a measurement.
{"step": "SiH3Cl* → SiH2Cl* + H*", "covered_by": "(EtCp)*, 5 in the cell, or 3.4 a nm²", "abbreviations": {"EtCp": "ethylcyclopentadienyl, C7H9"}, "face": "CoSi₂(111)", "about": "Part of a network of reactions for the thermal atomic layer deposition of CoSi2 on itself. The slab was cut from the crystal at rev-vdW-DF2's lattice (a = 5.349 Å), and is 10.7 Å thick, with its lowest 50% of atoms held and Si outermost. In rev-vdW-DF2 it had the lowest surface energy of 18 endings of 9 low-index faces that aren't polar, each in its smallest cell, at chemical potentials midway between those of the film's equilibria with its two neighbouring solids. In rev-vdW-DF2's tests of this slab with Cl, CO and an adatom, a finer k-mesh than the energies' moved an energy of adsorption by up to 0.02 eV (1.6%), a wider cell (where the site was the same) by 0.01 eV (1.2%), and more held layers by 0.09 eV (7.5%), where the percentages are of those energies' mean size.", "method": "Plane-wave PAW DFT in our DFT code. rev-vdW-DF2 made the structures and vibrations, from starts that learned potentials proposed, and r²SCAN+rVV10, optB88-vdW and RPBE are single points on those structures. optB88-vdW is close kin to rev-vdW-DF2, so their agreement shows little. RPBE has no dispersion, so it binds large fragments too weakly, to the slab and to each other. A star marks what is adsorbed. Energies are electronic, with no zero-point energy unless they say so. PET-MAD ran with D3 dispersion. The slab is Co48Si96, with its lowest 72 atoms held, in a cell of 1.49 nm² by 30 Å, with a dipole correction. Its k-mesh is 2×2 shifted for structures and 3×3 shifted for energies, which are extrapolated from a Gaussian smearing of 0.2 eV. Each energy had a search for lower electronic states. rev-vdW-DF2's also tested for a magnet, and the other methods have spin only where it found one. In a bond or a structure the slab's atoms are marked (s) and the layer's (l), and z is from the slab's highest atom under the layer alone. Atoms count as bonded within 1.22 times the sum of their covalent radii plus 0.1 Å, and hollows of different stacking aren't told apart. Wavenumbers are with the slab held still, so by the reduced mass the stretch of a bond to one of its atoms is too low, by up to about half where that atom is much the lighter. The layer is held still too, so the stretch of a heavy atom's bond to one of its light atoms can be several times too low. The layer's copies are spectators, and whatever the equation names is added to them. Every structure has that same count, which stay whole on the slab but are arranged anew, and its energy is taken against the layer alone, as its own search arranged it, which needn't be the lowest way. What is added can squeeze the spectators into the rest of a small cell, which can cost more than on a wide face at this coverage. Only a metal atom that is added, bare or in a complex, may bond to spectators, and not if one of its ligands is their like. Any other bond to one counts as another species, and so as another step. Whether such a layer would form, or last at a process's temperature, isn't tested here. Each reactant and product is at its lowest found, in a cell of its own with the whole layer. But SiH3Cl* was sought by landing the free molecule, so a lower form may lie behind a barrier. A path may pass through such a form, and the values still count from the given one.", "the_layer_alone_in_rev-vdW-DF2": {"copies_by_their_bonds": {"C to 1 Co and 1 Si (×2); C to 1 Si": 1, "C to 1 Co and 1 Si; C to 1 Si (×2)": 1, "C to 1 Co; C to 1 Co and 1 Si; C to 1 Si": 1, "C to 1 Co; C to 1 Si (×2)": 1, "C to 1 Si": 1}}, "search": "The learned potential PET-MAD began 18 scans and 40 guesses with the bonds half made, tried tops in 128 further arrangements of the spectators, and refined the lowest. DFT tried 3 of its lowest paths, and a lower one may exist. Moves between sites, of the spectators too, are taken to be faster than the step.", "known_errors": ["Against 15 barriers of small molecules on Ru, Rh, Ir and NiAl, derived from measurements (three are those of functionals that match molecular beams, one of them RPBE), the mean absolute error was 0.41 eV (46% of the mean size) in rev-vdW-DF2, 0.50 (55%) in r²SCAN+rVV10, 0.35 (39%) in optB88-vdW and 0.16 (18%) in RPBE. On average rev-vdW-DF2 put the 7 from the gas 0.56 eV (77%) too low, the 5 splittings on the surface 0.29 eV (31%) too low and the 3 recombinations 0.28 eV (22%) too high. In rev-vdW-DF2, 29 differences between them of over 0.2 eV (0.87 on average) were 58% off, and 86% had the right sign. So rev-vdW-DF2 missed our pass mark (0.2 eV and 25%, with differences under 50% off and 85% right in sign). RPBE met it. Trends between faces are barely tested. No measured case had a halogen, a precursor or a large ligand, or was on Mo or a silicide.", "That check is of clean faces. Among spectators only two values were checked, water's binding among O on Ru and CO's barrier to burning among O on Rh (with 0.44 of a layer, against the measured 0.5), and the mean absolute error was 0.18 eV (20% of the mean size) in rev-vdW-DF2, 0.33 (37%) in r²SCAN+rVV10, 0.18 (21%) in optB88-vdW and 0.27 (30%) in RPBE. These are too few for a pass.", "A lower arrangement may exist. A fragment that is no step's reactant has seldom had such a start.", "Of 161 random states and tops on covered faces, a search twice as long from another seed found one lower by over 0.1 eV for 29 (18%), by 1.12 eV at most, and only a higher one for 25. It found one for 1 of the 2 that had none.", "In 14 random cases with no spin in the narrower cells, VASP's r²SCAN+rVV10 gave the saddles' heights over their two ends within 0.008 eV of this program's on average (1.0% of their mean size), and 0.04 eV at worst."], "outcome": "The top is a saddle that was converged on DFT's forces, with a negative curvature along its mode. DFT relaxations from its two sides gave the structures before and after it. Those could stop at 0.05 eV/Å, so either may be a shelf and no true minimum.", "top_above_the_reactants_eV": {"covered": {"rev-vdW-DF2": 1.3, "r²SCAN+rVV10": 1.21, "optB88-vdW": 1.47, "RPBE": 1.97, "range": "0.76 eV, 51% of their mean size (0.26 eV without RPBE)"}, "clean": {"rev-vdW-DF2": 0.33, "r²SCAN+rVV10": 0.24, "optB88-vdW": 0.39, "RPBE": 0.4}}, "top_above_the_free_molecule_eV": {"covered": {"r²SCAN+rVV10": 0.86, "optB88-vdW": 1.02, "RPBE": 2.16, "signs": "agree"}, "clean": {"rev-vdW-DF2": 0.04, "r²SCAN+rVV10": -0.06, "optB88-vdW": 0.02, "RPBE": 0.54}}, "top_above_the_products_eV": {"covered": {"r²SCAN+rVV10": 1.79, "optB88-vdW": 1.74, "RPBE": 1.99}, "clean": {"rev-vdW-DF2": 1.38, "r²SCAN+rVV10": 1.55, "optB88-vdW": 1.27, "RPBE": 1.22}}, "reaction_energy_eV": {"covered": {"r²SCAN+rVV10": -0.58, "optB88-vdW": -0.27, "RPBE": -0.03, "signs": "too near zero to tell"}, "clean": {"rev-vdW-DF2": -1.05, "r²SCAN+rVV10": -1.31, "optB88-vdW": -0.88, "RPBE": -0.82}}, "rise_of_the_top_from_the_clean_face_eV": {"optB88-vdW": 1.0, "RPBE": 1.62, "signs": "agree"}, "rates": {"about": "By transition-state theory, at kT/h over the highest in free energy of the top and the two sides, with no tunnelling, diffusion or count of equivalent paths. Where two fragments meet, a constant is per site, and is to be multiplied by both coverages. The adsorbate's atoms vibrate harmonically on a rigid slab, with imaginary modes and those under 50 cm⁻¹ raised to that, which understates the entropy of what is loosely bound. They leave out the layer's own vibrations and the entropy of its arrangements.", "°C": [200, 300, 400], "forward": {"rev-vdW-DF2_zero_point_change_to_the_top_eV": -0.03, "rev-vdW-DF2_prefactor_over_the_top_at_300_°C_per_s": "1.0e+11", "log10_rate_constant_per_s": {"rev-vdW-DF2": [-2.5, -0.2, 1.5], "r²SCAN+rVV10": [-1.6, 0.6, 2.1], "optB88-vdW": [-4.4, -1.7, 0.2], "RPBE": [-9.6, -6.0, -3.5], "range": [8.0, 6.6, 5.6], "range_without_RPBE": [2.8, 2.3, 1.9]}}, "backward": {"rev-vdW-DF2_zero_point_change_to_the_top_eV": -0.01, "rev-vdW-DF2_prefactor_over_the_top_at_300_°C_per_s": "7.2e+12", "log10_rate_constant_per_s": {"rev-vdW-DF2": [-4.5, -1.4, 0.7], "r²SCAN+rVV10": [-6.1, -2.8, -0.4], "optB88-vdW": [-5.6, -2.3, -0.1], "RPBE": [-8.2, -4.5, -1.9], "range": [3.7, 3.1, 2.6], "range_without_RPBE": [1.6, 1.4, 1.1]}}, "from_the_gas": {"about": "Of an ideal gas that is trapped at every collision, and then either leaves or takes this step, on 15 sites a nm². It assumes a free way to where the path begins, which may be a ready hole in the layer, so the real chance may be orders of magnitude lower.", "collisions_per_site_and_s_at_10_Pa": [9900.0, 9000.0, 8300.0], "log10_chance_per_collision_if_the_way_in_is_free": {"rev-vdW-DF2": [-15.0, -13.1, -11.7], "r²SCAN+rVV10": [-13.9, -12.2, -10.9], "optB88-vdW": [-15.6, -13.6, -12.1], "RPBE": [-27.7, -23.6, -20.6], "range": [13.8, 11.4, 9.7], "range_without_RPBE": [1.7, 1.4, 1.2]}}}, "in_rev-vdW-DF2": {"apart": {"SiH3Cl*": "it lies clear of the slab", "H*": "H to 1 Co and 1 Si", "SiH2Cl*": "Si to 1 Co and 2 Si"}, "along_the_path": {"before": {"eV_against_the_top_on_the_structures_mesh": -1.26, "parting_Si1–H4_Å": 1.49, "bonded": "it lies clear of the slab"}, "top": {"eV_against_the_top_on_the_structures_mesh": 0.0, "parting_Si1–H4_Å": 1.6, "bonded": "Si to 1 Si; H to 1 Si"}, "after": {"eV_against_the_top_on_the_structures_mesh": -1.07, "parting_Si1–H4_Å": 3.24, "bonded": "Si to 1 Co and 2 Si; H to 1 Co and 1 Si"}}, "at_the_top": {"bonds_to_the_slab_Å": {"Si1–Si(s)": [2.59], "H4–Si(s)": [1.79]}, "own_bonds_Å": {"Si1–H2": 1.46, "Si1–H3": 1.49, "Si1–H4": 1.6, "Si1–Cl5": 2.21}, "bader_charge_e": -0.35, "bader_charges_e": {"Si1": 2.36, "H2": -0.63, "H3": -0.64, "H4": -0.7, "Cl5": -0.74}, "work_function_eV": {"the_layer_alone": 3.71, "with_it": 3.99}, "wavenumbers_cm-1": "70i 79 90 208 224 315 472 649 699 800 871 1034 1407 2099 2303", "to_the_nearest_spectators_Å": ["H3–H(l) 2.15", "H2–C(l) 2.25", "Si1–H(l) 2.60"], "structure_Å": "Si1 0.00 0.00 1.99; H2 -1.29 -0.57 2.37; H3 1.11 -0.98 1.80; H4 -0.08 1.54 1.55; Cl5 0.68 0.72 3.96; Si(s) 0.27 1.35 -0.20; H(l) 2.86 -2.08 2.36; C(l) -3.15 0.61 2.84; H(l) 2.60 -0.09 1.99"}}, "notes": ["Some of the clean face's values are from a cell of another width.", "The two faces' tops are bound in unlike ways, so their difference includes a change of path.", "In RPBE the reactant lies above the free molecule at this structure, so barriers and rates from that state mean little there."], "run_times": ["a search for a fragment's layers with the learned potential PET-MAD (272 atoms): 11,290 s on 16 vCPUs (AMD EPYC).", "anneals by molecular dynamics, and relaxations with a learned potential, and not DFT (224 atoms): 123 s on one shared H100.", "relaxations with a learned potential, and not DFT (224 atoms): 2 s on one shared H100.", "rev-vdW-DF2 relaxation of a slab in our DFT code, 4 runs (224 atoms): 333 to 843 s each on 16 vCPUs (AMD EPYC, Intel Xeon).", "rev-vdW-DF2 single point on a slab in our DFT code, with a search for lower electronic states, 3 runs (224 to 229 atoms): 294 to 841 s each on 32 vCPUs (AMD EPYC, Intel Xeon).", "a search for a fragment's poses with the learned potential PET-MAD (149 atoms): 309 s on 16 vCPUs (Intel Xeon).", "a search for a step's saddles with the learned potential PET-MAD, 2 runs (149 to 229 atoms): 2,604 to 7,888 s each on 16 vCPUs (AMD EPYC, Intel Xeon).", "a search for a fragment's poses among spectators with the learned potential PET-MAD (229 atoms): 1,413 s on 16 vCPUs (Intel Xeon).", "rev-vdW-DF2 search for a saddle and its ends in our DFT code, with the learned potential PET-MAD choosing the steps (229 atoms): 2,147 s on 16 vCPUs (AMD EPYC).", "r²SCAN+rVV10 single point on a slab in our DFT code, with a search for lower electronic states, 2 runs (224 to 229 atoms): 222 to 232 s each on 32 vCPUs (AMD EPYC).", "optB88-vdW single point on a slab in our DFT code, with a search for lower electronic states, 2 runs (224 to 229 atoms): 62 to 71 s each on 32 vCPUs (AMD EPYC).", "RPBE single point on a slab in our DFT code, with a search for lower electronic states, 2 runs (224 to 229 atoms): 40 to 54 s each on 32 vCPUs (AMD EPYC).", "rev-vdW-DF2 single point on a slab in our DFT code, with a search for lower electronic states (224 atoms): 77 s on 16 vCPUs (Intel Xeon).", "rev-vdW-DF2 force constants of an adsorbate by finite differences in our DFT code (229 atoms): 1,150 s on 16 vCPUs (AMD EPYC)."]}